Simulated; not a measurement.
{"formula": "Na2UO2(P2O7)", "space_group": "Pna2_1", "property": "relaxed structure and formation energy", "method": {"name": "r²SCAN", "program": "dft", "known_error": "On compounds of Pa to Cm in our tests, with or without rVV10, it missed over 50 measured formation enthalpies by 0.07 to 0.08 eV per atom and 147 volumes by 2.2% on average. Its competing phases and elements may have used any of our builds. Put on one zero, their energies agreed within 0.13 meV per atom in nine of ten, but about one magnetic run in fifty ended in another state."}, "notes": ["The values with spin–orbit coupling rest on a further run, with no atom moved. All the others leave it out. With Pa to Cm we haven't tested the coupling's effect on the formation energy against measurement, and it can differ much between functionals and between programs.", "The hull is built from a list of measured and predicted phases of these elements, in the same method. Most of those were relaxed by a learned potential and then loosely by DFT, which in a few left the potential's cell as it was.", "In our tests the cohesive energies of Th to Cm missed by up to 1 eV per atom.", "A label such as Na1 counts that element's sites, in the structure's order.", "The formation energy is relative to bcc Na, α-U, black P (measured enthalpies usually start from red P or else from white P, which lies higher) and O₂ molecules.", "Our list of phases has no other structure of this formula, so none was compared.", "Uranium has no stable isotope, so this crystal is radioactive.", "Where empty 5f levels set the gap, that in r²SCAN can be far narrower than a hybrid functional's, and we haven't tested it against measurement.", "With spin–orbit coupling a gap in r²SCAN is usually too narrow, so it needn't be nearer the real one than the gap without."], "caution": "Some of these results are doubtful; see the notes after them.", "structure": {"cell": {"a": 13.317, "b": 8.089, "c": 6.976}, "sites": [["Na", "4a", 0.0327, 0.017, 0], ["Na", "4a", 0.1643, 0.265, 0.2672], ["U", "4a", 0.2001, 0.7507, 0.2601], ["P", "4a", 0.0767, 0.3421, 0.7604], ["P", "4a", 0.0972, 0.7113, 0.7601], ["O", "4a", 0.0109, 0.8308, 0.7567], ["O", "4a", 0.0214, 0.7533, 0.2515], ["O", "4a", 0.0437, 0.5314, 0.7764], ["O", "4a", 0.14, 0.2915, 0.9337], ["O", "4a", 0.1447, 0.3164, 0.5882], ["O", "4a", 0.1762, 0.9697, 0.264], ["O", "4a", 0.1613, 0.7121, 0.5798], ["O", "4a", 0.1639, 0.7334, 0.9357], ["O", "4a", 0.2247, 0.5343, 0.2505]], "relaxed_in": "r²SCAN", "before_relaxation": {"source": "a measured one from the Crystallography Open Database", "space_group": "Pna2_1", "cell": {"a": 13.259, "b": 8.127, "c": 6.973}, "sites": [["Na", "4a", 0.019, 0.015, 0], ["Na", "4a", 0.1609, 0.27, 0.274], ["U", "4a", 0.2012, 0.7512, 0.254], ["P", "4a", 0.0759, 0.3477, 0.748], ["P", "4a", 0.1004, 0.7125, 0.753], ["O", "4a", 0.0143, 0.833, 0.745], ["O", "4a", 0.0228, 0.747, 0.274], ["O", "4a", 0.0437, 0.536, 0.774], ["O", "4a", 0.1402, 0.304, 0.929], ["O", "4a", 0.144, 0.318, 0.582], ["O", "4a", 0.1559, 0.968, 0.278], ["O", "4a", 0.158, 0.721, 0.572], ["O", "4a", 0.1693, 0.726, 0.928], ["O", "4a", 0.2275, 0.539, 0.273]]}}, "values": {"formation_energy_eV_per_atom": -2.705, "energy_above_hull_meV_per_atom": 0, "cohesive_energy_eV_per_atom": 5.56, "band_gap_eV": 2.62, "gap_is_direct": true, "least_direct_gap_eV": 2.62, "density_g_per_cm3": 4.33, "volume_Å3_per_atom": 13.42, "magnetic_order": "none", "formation_energy_with_spin_orbit_eV_per_atom": -2.712, "band_gap_with_spin_orbit_eV": 2.36, "least_direct_gap_with_spin_orbit_eV": 2.36, "dimensions_of_bonding": 3, "is_polar": true, "nearest_neighbours_Å": {"P–O": 1.5, "U–O": 1.78, "Na–O": 2.25}, "neighbours": {"Na1": "7 O (2 at 2.25 to 2.29 and 5 at 2.64 to 2.92 Å, the nearest two 157° apart) [1 more O at 3.23 Å]", "Na2": "7 O at 2.29 to 2.70 Å [1 more O at 3.22 Å]", "U": "7 O (2 at 1.78 to 1.80 and 5 at 2.31 to 2.47 Å, the nearest two 179° apart) [distorted UO₇ pentagonal bipyramid]", "P1 and P2": "4 O at 1.50 to 1.62 Å", "O1": "1 P at 1.50 Å and 3 Na (1 at 2.25, 1 at 2.29 and 1 at 2.46 Å)", "O2": "1 P at 1.52 Å, 1 U at 2.38 Å and 2 Na at 2.64 and 2.77 Å", "O3": "2 P at 1.60 and 1.62 Å (137° apart)", "O4 and O8": "1 P at 1.52 to 1.53 Å, 2 Na (1 at 2.36 to 2.58 and 1 at 2.68 to 2.92 Å) and 1 U at 2.32 to 2.47 Å", "O5": "1 P at 1.52 Å, 1 Na at 2.29 Å and 1 U at 2.45 Å", "O6": "1 U at 1.80 Å and 2 Na at 2.39 and 2.68 Å", "O7": "1 P at 1.52 Å, 1 U at 2.31 Å and 1 Na at 2.70 Å", "O9": "1 U at 1.78 Å and 1 Na at 2.32 Å"}, "shortest_distances_of_other_pairs_Å": {"Na–P": 3.11, "Na–Na": 3.25, "Na–U": 3.59}, "lowest_mixture_of_other_formulas": [{"formula": "Na2(UO2)3(P2O7)2", "space_group": "P-1", "share_of_atoms": 0.691, "formation_energy_eV_per_atom": -2.788, "structure_is_by_analogy": true}, {"formula": "Na4P2O7", "space_group": "P2_12_12_1", "share_of_atoms": 0.309, "formation_energy_eV_per_atom": -2.422, "structure_is_from": "the Materials Project"}], "energy_above_that_mixture_meV_per_atom": -30}, "measured": ["Measured at an unlisted temperature: a = 13.259 Å, b = 8.127 Å and c = 6.973 Å (Zhurnal Neorganicheskoi Khimii 29, 1533, 1984; COD 1530299). The relaxed volume is the same. In the measured cell, the relaxed fractional coordinates put every atom within 0.29 Å of its measured place.", "Measured: volume 13.42 Å³/atom (diffraction)."], "notes_on_the_results": {"notes": ["DFT reaches this structure both by itself and after a learned potential has taken the relaxation's first steps. No distortion of lower symmetry was looked for, except any that an order of spins or orbitals brings, so the crystal may be unstable against one.", "Through its 7 O, Na1 shares faces with 1 Na and 1 U, edges with 2 Na and 2 P, and corners with 2 Na, 2 U and 2 P. Through its 7 O, Na2 shares a face with 1 Na, edges with 2 U and 1 P, and corners with 2 Na, 2 U and 3 P. Through its 7 O, U shares a face with 1 Na, edges with 2 Na and 1 P, and corners with 4 Na and 3 P. Through its 4 O, P1 shares edges with 1 Na and 1 U, and corners with 3 Na, 1 U and 1 P (P–O–P 137°). Through its 4 O, P2 shares edges with 2 Na, and corners with 2 Na, 2 U and 1 P (P–O–P 137°).", "The relaxed crystal is itself among the listed phases, one from the Materials Project, and the Materials Project or the COD lists a sample in its space group.", "No moments survive from a start with parallel spins.", "The band gap is direct, at Γ. The conduction bands are as low at a point near k = (0, 0, 0.33), to within 0.01 eV. Here k is in the reciprocal axes of the conventional cell.", "Its band edges weren't searched for again with spin–orbit coupling, so its gap with that may be too wide."]}, "run_times": {"relaxation_and_ground_state": ["The learned potential PET-OMat, first guess at the structure, which DFT may not use (56 atoms): 24 s on 4 vCPUs (AMD EPYC).", "r²SCAN single point, 3 runs (56 atoms): from 25 s (48 k-points) to 28 s (18 k-points, spin-polarised) on 16 vCPUs (AMD EPYC), summing to 80 s.", "r²SCAN single point (56 atoms, 8 k-points): 25 s on 4 vCPUs (AMD EPYC).", "r²SCAN relaxation, 2 runs (56 atoms): 2.2 min (8 k-points, 9 steps) and 5.2 min (18 k-points, 13 steps) on 16 vCPUs (AMD EPYC).", "r²SCAN single point with band energies, 2 runs (56 atoms, 18 k-points): 25 s (bands at 13 k-points) and 66 s (bands at 61 k-points) on 16 vCPUs (AMD EPYC).", "r²SCAN+SOC single point with band energies (56 atoms, 8 k-points, bands at 13 k-points): 83 s on 16 vCPUs (AMD EPYC).", "Together these used 3.1 vCPU-hours."]}}